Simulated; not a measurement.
{"formula": "HfSnS3", "space_group": "Pnma", "property": "point defect", "of": {"defect": "In on Sn's site"}, "method": {"name": "DD-RSH-CAM supercell at one k-point, with the atoms held where r²SCAN+rVV10 left them after a search in PBEsol, and corrected for its size", "program": "VASP 6.6.1, with our DFT code for the band gap and the permittivities, and pydefect 0.10.1 for the correction", "known_error": "Seventeen donors' levels were 0.19 eV from measured ones on average, but the six deeper than 0.1 eV were 0.4 off and the worst 1.7."}, "notes": ["Charges from +1 to −1 were calculated, in a supercell of 60 atoms whose images lie 9.9 Å apart. There, at one mean-value k-point, away from Γ, VASP relaxed ten defect structures with PBEsol, and then, with r²SCAN+rVV10, the best at each charge that the defect held. A relaxation stops, often at its first step in the second functional, once it is predicted to gain under 4 meV more in the first or 8 meV in the second, and that gain is counted. One that runs out of steps may have up to 50 meV left. The size correction (after Kumagai and Oba) uses a static permittivity of 15 to 28 by axis.", "VASP then ran DD-RSH-CAM on four of the defect's structures and on the perfect cell, with the atoms held. Those are the states that were stable in r²SCAN or might become so, and the hybrid hasn't tested any other charge. The valence-band top is the perfect cell's highest level, moved by r²SCAN's step from its k-point to the true top, and the gap of 1.8 eV is DD-RSH-CAM's by our DFT code. These values leave out spin–orbit coupling, which hardly changes the ground state's gap. DD-RSH-CAM's share of exact exchange falls from 100% at short range to 13% at long range, which is the inverse of the crystal's electronic permittivity, and is half way between at 0.4 Å. Where a band edge is made of d levels whose shell isn't full, DD-RSH-CAM's gap can be far too wide: by 1 to 3 eV in the monoxides from MnO to NiO (Liu et al., 2020, J. Phys.: Condens. Matter 32, 015502). In our tests it is 0.7 eV too wide in TiO₂, whose shell is empty, and in LiCoO₂, whose cobalt has no moment, it is 6.5 eV where HSE06 gives 4.2.", "Only the nearest neighbours are listed, so longer bonds may be left out.", "The remaining notes are on the crystal's structure and ground state.", "The gap in r²SCAN+rVV10 is typically 20 to 30% too narrow, by our tests."], "caution": "Some of these results are doubtful; see the notes after them.", "structure": {"cell": {"a": 9.232, "b": 3.694, "c": 13.888}, "sites": [["Hf", "4c", 0.1604, 0.25, 0.0498], ["Sn", "4c", 0.0439, 0.25, 0.6712], ["S", "4c", 0.0142, 0.25, 0.8933], ["S", "4c", 0.1723, 0.25, 0.4942], ["S", "4c", 0.2691, 0.25, 0.2158]], "relaxed_in": "r²SCAN+rVV10", "starting_structure": "a measured one from the Crystallography Open Database"}, "values": {"host_band_gap_eV": 1.82, "stable_charges": [1, 0, -1], "transition_levels": [{"charges": "+1/0", "above_valence_band_eV": 0.7, "below_conduction_band_eV": 1.12}, {"charges": "0/-1", "above_valence_band_eV": 0.86, "below_conduction_band_eV": 0.96}]}, "ground_state": {"method": "r²SCAN+rVV10", "program": "our DFT code", "energy_above_hull_meV_per_atom": 0, "magnetic_order": "none"}, "notes_on_the_results": {"notes": ["As the Fermi level rises through the gap, the defect's charge goes from +1 to 0, then −1. (+1/0) lies 0.70 eV above the valence-band top and 1.12 eV below the conduction-band bottom. (0/−1) lies 0.86 eV above the valence-band top and 0.96 eV below the conduction-band bottom.", "Counting from the valence-band top, the study from r²SCAN+rVV10's energies, in HSE06's gap of 1.7 eV, has (+1/0) unsettled at 0.47 eV; (0/−1) at 0.77 eV. That puts (0/−1) 0.90 eV below HSE06's conduction-band bottom. That study's energy at a charge of 0 isn't plain r²SCAN's, whose self-interaction tends to spread a carrier. The trapped hole's energy is taken from its orbital, as calculated in the same structure without that carrier.", "At a charge of −1, it has 4 S at 2.81 to 3.09 Å, where Sn had 4 S at 2.60 to 3.10 Å. At a charge of 0, with one unpaired electron and 50% of the atoms' spin on one In, it has 4 S at 2.57 to 3.09 Å, where Sn had 4 S at 2.60 to 3.10 Å. At a charge of +1, it has 5 S at 2.51 to 2.81 Å, where Sn had 4 S at 2.60 to 3.10 Å (of which 1 S is now 4.06 Å away), and lies 1.0 Å off the site.", "With self-interaction taken out, the study in r²SCAN traps a hole 0.77 eV from the valence-band top, at a charge of 0. Methods can differ by half an eV or more on such a carrier, even on one structure.", "The charge 0 is stable by only 0.08 eV, which is within this method's error, so it may not be stable at all."]}, "run_times": {"this_property": ["Our DFT code, r²SCAN DFPT permittivity and Born charges with their ground state (20 atoms, 60 k-points, further k-points of its own for the field's response): 2.6 min on 16 vCPUs (AMD EPYC).", "Our DFT code, RPA@r²SCAN dielectric matrix at one q-point with its ground state (20 atoms, 3 k-points, 1,976 empty bands, 150 eV screening cutoff): 2.3 min on 16 vCPUs (Intel Xeon).", "Our DFT code, DD-RSH-CAM single point (20 atoms, 32 k-points): 3.3 min on 32 vCPUs (Intel Xeon).", "Our DFT code, DD-RSH-CAM's screened stand-in single point with band energies (20 atoms, 32 k-points, bands at 4 k-points): 4.3 min on 32 vCPUs (Intel Xeon).", "Our DFT code, r²SCAN single point, 2 runs (20 atoms): 7 s (20 k-points) and 30 s (84 k-points) on 4 vCPUs (AMD EPYC).", "Our DFT code, r²SCAN single point with band energies, 2 runs (20 atoms, 20 k-points): 11 s (bands at 20 k-points) and 14 s (bands at 92 k-points) on 16 vCPUs (AMD EPYC).", "Our DFT code, HSE06 single point with band energies (20 atoms, 32 k-points, bands at 4 k-points): 3.8 min on 32 vCPUs (AMD EPYC).", "Our DFT code, r²SCAN single point with band energies (20 atoms, 48 k-points, bands at 4 k-points): 32 s on 4 vCPUs (AMD EPYC).", "Our DFT code, r²SCAN DFPT Γ-point phonons, permittivity and Born charges with their ground state (20 atoms, 60 k-points, further k-points of its own for the field's response): 3.5 min on 16 vCPUs (AMD EPYC).", "pydefect, finite-size charge corrections, 18 runs: 2 to 3 s each on 4 vCPUs, summing to 37 s.", "Its runs, timed or not, include those on the perfect crystal, and the semilocal search for the defect's structures."]}}